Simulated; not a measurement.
{"formula": "CuAl2Cr3Se8", "space_group": "R3m", "property": "magnetic ordering temperature, exchange couplings and magnons", "method": {"name": "r²SCAN fit to collinear orders' energies, with a classical Monte Carlo", "program": "The DFT code and UppASD 6.0.2", "known_error": "On insulators in our tests, it came within a quarter of the measured ordering temperature for 8 of 17, and was mostly too high."}, "notes": ["The couplings are from the energies of collinear orders, with the relaxed crystal held. 17 runs were made, in cells of up to 28 atoms. The k-meshes have 32 to 64 points.", "The magnons are from linear spin-wave theory without anisotropy.", "The Curie–Weiss temperature is much rougher than an ordering temperature, and can have the wrong sign where couplings compete.", "A coupling's neighbours are the number of such pairs that an atom of its first site has, on average.", "With the same couplings, quantum spins S would have mean-field and Curie–Weiss temperatures (S + 1)/S times as large as these classical ones.", "For Cr, Mn, Fe and Ni, r²SCAN's couplings are about 1.2 to 2.2 times too strong (judging by Alaei et al., arXiv:2504.15764). Classical spins order too low, which partly hides that in the temperature.", "The remaining notes are on the crystal's structure and ground state.", "r²SCAN can choose the wrong magnetic order, or give one to a crystal that really has none."], "caution": "The crystal's structure or ground state is in some doubt; see the notes after the results.", "structure": {"cell": {"a": 7.423, "c": 18.18}, "sites": [["Cu", "3a", 0, 0, 0], ["Al", "3a", 0, 0, 0.2502], ["Al", "3a", 0, 0, 0.6331], ["Cr", "9b", 0.1715, 0.8285, 0.4578], ["Se", "3a", 0, 0, 0.383], ["Se", "3a", 0, 0, 0.8677], ["Se", "9b", 0.1576, 0.8424, 0.7124], ["Se", "9b", 0.178, 0.822, 0.2069]], "relaxed_in": "r²SCAN", "starting_structure": "a calculated one, made by putting other elements into a structure from the Materials Project or the Crystallography Open Database and relaxing it with the learned potential PET-OMat"}, "values": {"neel_temperature_K": 83, "mean_field_temperature_K": 185, "curie_weiss_temperature_K": 135, "model_keeps_the_order": true, "magnon_bandwidth_meV": 52, "fastest_magnon_speed_km_per_s": 4.0, "slowest_magnon_speed_km_per_s": 3.0, "mean_spins_with_what_they_induce_μB": {"Cr": 3.0}, "chief_couplings": [{"pair": "Cr–Cr", "distance_Å": 3.6, "neighbours": 2, "spins": "parallel", "J_meV": 18.0}, {"pair": "Cr–Cr", "distance_Å": 3.82, "neighbours": 2, "spins": "parallel", "J_meV": 5.3}, {"pair": "Cr–Cr", "distance_Å": 6.43, "neighbours": 4, "spins": "parallel", "J_meV": 0.3}, {"pair": "Cr–Cr", "distance_Å": 6.43, "neighbours": 4, "spins": "opposed", "J_meV": -0.27}, {"pair": "Cr–Cr", "distance_Å": 7.42, "neighbours": 4, "spins": "parallel", "J_meV": -1.2}, {"pair": "Cr–Cr", "distance_Å": 7.42, "neighbours": 8, "spins": "75% opposed", "J_meV": -0.9}]}, "ground_state": {"method": "r²SCAN", "program": "dft", "energy_above_hull_meV_per_atom": 7, "magnetic_order": "antiferromagnetic"}, "notes_on_the_results": {"notes": ["They are fitted to E = −Σ J e·e over pairs of unit vectors, so a positive J favours parallel spins. There are 8 couplings, out to 7.4 Å, which take in those of longer bonds. The fit misses the energies by 0.30 meV per spin, where those energies span 38 meV per spin. With only 7 of the couplings it misses by 0.61, so the others may be standing in for something else, and the results are rough.", "All of one atom's couplings add up to: Cr +47.9 meV. In such a sum each counts as positive where it favours this order. In the model, parallel spins lie 6.5 meV per spin above this order, with the structure held.", "In the model this order is stable against every small turn, so no spiral, canting or other order lies lower.", "The remaining notes are on the crystal's structure and ground state.", "Without a U, the gap in r²SCAN of a compound with moments on an open d shell can be several times too narrow."]}, "run_times": {"this_property": ["r²SCAN single point, 15 runs (28 atoms, spin-polarised): from 20 s (32 k-points) to 66 s (36 k-points) on 16 vCPUs, summing to 10 min.", "r²SCAN single point, 2 runs (14 atoms, 4×4×4 k-mesh, spin-polarised): 30 to 54 s each on 4 vCPUs (AMD EPYC).", "UppASD, classical Heisenberg Monte Carlo temperature scan with the model's ground state and spin waves (6 spins and 72 couplings per cell, supercells of some thousands of spins): 21 s on 16 vCPUs (AMD EPYC).", "Together these used 3.0 vCPU-hours."]}}